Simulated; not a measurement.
{"formula": "Mn2TaSe6", "space_group": "C2/m", "property": "magnetic ground state among collinear orders", "method": {"name": "r²SCAN+rVV10", "program": "dft", "known_error": "On metals of V to Ni other than oxides and halides in our tests, it told rightly whether a magnet has a net moment or is an antiferromagnet in 82 of 96, made strong magnets' net moments 14% too large on average, and gave moments to 13 of 22 that have no magnetic order. Its competing phases and elements may have used any of our builds. Put on one zero, their energies agreed within 0.13 meV per atom in nine of ten, but about one magnetic run in fifty ended in another state."}, "notes": ["The moments are spins alone, and a site's is that within a sphere whose radius is about 0.4 of its atom's shortest bond.", "A label such as Se1 counts that element's sites, in the structure's order.", "The values with spin–orbit coupling rest on a further run, with no atom moved and the spins started along c. All the others leave it out.", "The polarisation is averaged over about 0.1 eV.", "Moments that are too large can reverse the polarisation's sign, as they do in iron.", "In our tests, without rVV10, r²SCAN made most magnetic metals' net moments too large, a few by over half. A weak moment can be several times too large, and even a large one may not be real.", "Without a U, r²SCAN+rVV10 can turn an insulating sulfide or selenide with moments into a metal, as r²SCAN did GaV₄S₈ in our tests, though most such metals had no gap in HSE06 either."], "caution": "Some of these results are doubtful; see the notes after them.", "structure": {"cell": {"a": 13.442, "b": 3.565, "c": 8.612, "beta": 106.74}, "sites": [["Mn", "4i", 0.3325, 0, 0.6665], ["Ta", "2a", 0, 0, 0], ["Se", "4i", 0.1444, 0, 0.5233], ["Se", "4i", 0.1955, 0, 0.1408], ["Se", "4i", 0.4726, 0, 0.2018]], "relaxed_in": "r²SCAN+rVV10", "starting_structure": "a calculated one from the Alexandria database"}, "values": {"magnetic_order": "ferromagnetic", "kind_of_order_is_decided_in_this_method": true, "net_moment_μB_per_formula_unit": 6.83, "magnetisation_T": 0.4, "site_moments_μB": {"Mn": 3.47, "Ta": 0.19, "Se1": -0.17, "Se2": -0.08, "Se3": -0.05}, "spin_polarisation_at_fermi_level_percent": 73, "with_spin_orbit": {"sizes_of_spin_moments_μB": {"Mn": 3.46, "Ta": 0.17, "Se": {"from": 0.05, "to": 0.17}}, "net_spin_moment_μB_per_formula_unit": 6.79}, "without_it_on_the_same_k_points": {"sizes_of_spin_moments_μB": {"Mn": 3.46, "Ta": 0.17, "Se": {"from": 0.05, "to": 0.17}}, "net_spin_moment_μB_per_formula_unit": 6.78}, "list_of_orders": [{"order": "parallel spins", "energy_meV_per_magnetic_atom": 0}, {"order": "spins opposed in none of the Mn–Mn pairs at 3.56 Å, half at 5.99 Å and none at 6.20 Å", "energy_meV_per_magnetic_atom": 11.8}, {"order": "spins opposed in half of the Mn–Mn pairs at 3.56 Å, all at 5.99 Å and none at 6.20 Å", "energy_meV_per_magnetic_atom": 18.6}, {"order": "spins opposed in none of the Mn–Mn pairs at 3.56 Å, all at 5.99 Å and none at 6.20 Å", "energy_meV_per_magnetic_atom": 21}]}, "ground_state": {"method": "r²SCAN+rVV10", "program": "dft", "energy_above_hull_meV_per_atom": 26}, "notes_on_the_results": {"notes": ["By their coarse meshes of k-points, the list's energies can be several meV off.", "This is the lowest state found from 18 collinear starts. The list's distances and energies, per Mn, are from rougher runs with fewer k-points, on the structure relaxed from parallel spins. With the two compared states relaxed and with the full k-points, the best other state of short period (spins opposed in half of the pairs at 3.56 Å, all at 5.99 Å and none at 6.20 Å) lies 12.6 meV per Mn higher. An order that turns over less often, as with two layers up and two down, or unevenly, as with one spin in four, lies closer to parallel spins, at +9.4 meV per Mn with the full k-points, but isn't counted as the best other state. The list leaves out further states, from +31 up."]}}